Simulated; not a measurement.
{"formula": "K2UCl6", "space_group": "P-1", "property": "refractive index and optical absorption", "method": {"name": "r²SCAN+U by independent particles, moved to HSE06's gap, without excitons, local fields, phonons or spin–orbit coupling", "program": "dft", "known_error": "We have no test on magnets, and in our tests on 54 other crystals with direct gaps over 1.2 eV, it missed the refractive index measured below the gap by 3% on average."}, "notes": ["In a magnet one shift for all transitions is crude, and those within an ion's own shell, which colour many such crystals, are missing. With uranium, spin–orbit coupling could lower the edge by anything from almost nothing to about 1.2 eV, and no value from this spectrum is corrected for that. If p, d or f levels of uranium form a band edge, spin–orbit coupling mixes them, which can brighten a weak or forbidden transition, though not one that parity forbids, and can shrink the spread between polarisations. r²SCAN+U misplaces the f levels of uranium, so the transitions from or to them are unreliable.", "Spin–orbit coupling, which is left out, splits a partly filled f shell, and may change the gap and this spectrum markedly.", "The onsets share the error of HSE06's gap. We have no test on such magnets, and in our tests on four magnetic dioxides of actinides HSE06 missed the measured gap by 0.3 eV on average.", "Coordinates of k are in the reciprocal axes of the conventional cell.", "The remaining notes are on the crystal's structure and ground state.", "The ground state's moments on uranium are the spins alone, without the orbital moments that spin–orbit coupling brings. The real moments on uranium, and their order, may be quite different, or they may vanish.", "An order of f orbitals can distort a crystal far more here than it really does.", "In our tests on UO₂, CeO₂ and CeF₃, the gap in r²SCAN+U was about 1 to 3 eV too narrow (against the measured gaps in Chen and Kaltsoyannis, J. Phys. Chem. C 126, 11426, 2022; Lukens et al., Chemical Science, 2023; and Itoh et al., Journal of Luminescence, 2009).", "With spin–orbit coupling a gap in r²SCAN+U is usually too narrow, so it needn't be nearer the real one than the gap without.", "r²SCAN+U can choose the wrong magnetic order, or give one to a crystal that really has none."], "caution": "The crystal's structure or ground state is in some doubt; see the notes after the results.", "structure": {"cell": {"a": 6.381, "b": 7.552, "c": 7.636, "alpha": 60.4, "beta": 65.81, "gamma": 80.97}, "sites": [["K", "2i", 0.1574, 0.6738, 0.6144], ["U", "1a", 0, 0, 0], ["Cl", "2i", 0.2235, 0.0738, 0.1815], ["Cl", "2i", 0.2289, 0.6789, 0.0012], ["Cl", "2i", 0.2805, 0.2538, 0.5935]], "relaxed_in": "r²SCAN+U (U = 1 eV on uranium)", "starting_structure": "a calculated one, made by putting other elements into a structure from the Materials Project or the Crystallography Open Database and relaxing it with the learned potential PET-OMat"}, "values": {"refractive_index_at_long_wavelengths": 1.65, "electronic_permittivity": 2.72, "refractive_index_at_589_nm": 1.68, "refractive_index_at_589_nm_by_polarisation": {"at 35° from a": 1.66, "at 34° from c": 1.68, "at 3° from b": 1.69}, "birefringence_at_long_wavelengths": 0.036, "birefringence_at_589_nm": 0.039, "abbe_number": 35, "onset_of_direct_absorption_at_1_per_μm_eV": 4.74, "onset_above_band_gap_eV": 1.5, "onset_of_direct_absorption_at_10_per_μm_eV": 5.65, "direct_absorption_at_589_nm_per_μm": 0, "efficiency_of_an_ideal_solar_cell_0.5_μm_thick_by_direct_absorption_percent": 0.2}, "ground_state": {"method": "r²SCAN+U", "program": "dft", "energy_above_hull_meV_per_atom": 9, "magnetic_order": "ferromagnetic", "kind_of_order_is_decided_in_this_method": false}, "notes_on_the_results": {"notes": ["Every transition is moved up by 1.32 eV, which makes the least direct gap 3.25 eV, as in HSE06. That is also its band gap, to within 0.02 eV.", "The transition across r²SCAN+U's least direct gap, at the zone-boundary point k = (0.5, 0, 0), is forbidden or nearly so: its Kane energy 2|p|²/m is under 0.01 eV. No transition at that point up to 3.0 eV higher has a mean Kane energy of 1 eV.", "Direct absorption that is under 1 per μm, but can still matter in a thick piece, begins at the least direct gap of 3.25 eV.", "Some polarisation reaches 1 per μm at 4.71 eV, and at 4.80 eV all of them do, a spread of 0.09 eV. The first polarisation lies at 31° from b and the last at 37° from c, 88° apart.", "Up to 10 eV, the mean ε₂, smoothed by 0.1 eV, has peaks of 0.52 at 4.9 eV, 1.8 at 5.8 eV, 1.4 at 6.8 eV and 3.4 at 8.0 eV.", "The remaining notes are on the crystal's structure and ground state.", "The crystal's relaxation moved far from the starting structure.", "The crystal's relaxation began in space group C2/m with 9 atoms in the primitive cell, and didn't keep that symmetry.", "The crystal lies 9 meV per atom above another structure of this formula, one from Alexandria in space group P2_1/c.", "The magnetic order is undecided, since the lowest states are too close to rank with confidence."]}, "run_times": {"this_property": ["HSE06 single point with band energies, 2 runs (9 atoms, 36 k-points, bands at 8 k-points, spin-polarised): 17 min each on 16 vCPUs (Intel Xeon).", "PBEsol+U single point, 2 runs (9 atoms, 12 k-points, spin-polarised): 12 s to 1.7 min each on 4 vCPUs (Intel Xeon).", "PBEsol+U search for the lowest filling of the orbitals (9 atoms, 12 k-points, spin-polarised, light settings): 1.8 min on 4 vCPUs (Intel Xeon).", "r²SCAN+U single point with independent-particle optics, 2 runs (9 atoms, 160 k-points, spin-polarised): 1.9 min (1 k-point for the optics, 31 empty bands) and 17 min (63 empty bands, k·p interpolation between the k-points) on 16 vCPUs (Intel Xeon).", "Together these used 14 vCPU-hours."]}}